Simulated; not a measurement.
{"formula": "YIrO5", "space_group": "C2/c", "property": "surface energy and work function", "of": {"face": "(1 1 0)", "terminations": ["half a plane of O, with O at 0.18 Å and O at 0.68 Å beneath it as cut", "half a plane of O, with O at 0.24 Å, O at 0.38 Å and Y at 1.14 Å beneath it as cut"]}, "method": {"name": "r²SCAN on a slab", "program": "dft", "known_error": "In our r²SCAN tests, work functions were 0.2 eV too low on average and up to 0.7 (37 faces of 16 crystals), and five elements' mean surface energies within 21% of measurement; compounds' are untested."}, "notes": ["The surface stress is rough: in our test on one face of a metal, it went from 0.8 to 1.9 N/m with the mesh and the thickness.", "The cut leaves half of one plane on each side, and a face that ends in a whole plane can have very different values.", "The cut breaks 6.5 Ir–O (1.77 to 1.94 Å) and 6.5 Y–O (2.31 to 2.32 Å) bonds per nm², for the two new faces together.", "The slab's two sides differ, so its energy and stress are their means, and any pair of numbers is in the order of the terminations.", "The slab is bare and stoichiometric. A learned potential (PET-OMat) chose its cut and starting positions, from which r²SCAN relaxed it, with its middle held. A reconstruction may have been missed, and no other thickness was tried.", "The values leave out spin–orbit coupling."], "caution": "Some of these results are doubtful; see the notes after them.", "structure": {"cell": {"a": 8.935, "b": 6.467, "c": 7.369, "beta": 114.21}, "sites": [["Y", "4e", 0, 0.4595, 0.25], ["Ir", "4a", 0, 0, 0], ["O", "4e", 0, 0.1008, 0.25], ["O", "8f", 0.0141, 0.2964, 0.9686], ["O", "8f", 0.2168, 0.0178, 0.6125]], "relaxed_in": "r²SCAN", "starting_structure": "a calculated one from the Alexandria database", "slab": {"atoms": 84, "thickness_A": 15.2, "surface_cell": {"a": 7.37, "b": 11.03, "gamma": 109.4}}}, "values": {"mean_surface_energy_J_per_m2": 0.87, "work_function_eV": [6.74, 6.26], "mean_tensile_surface_stress_averaged_over_directions_N_per_m": -0.4, "outer_atoms_move_out_from_slab_middle_A": [{"O": 0.13}, {"O": -0.45}]}, "ground_state": {"method": "r²SCAN", "program": "dft", "energy_above_hull_meV_per_atom": 135, "magnetic_order": "none"}, "notes_on_the_results": {"notes": ["Relaxing forms new O–O bonds of 1.34 Å.", "It moves O atoms by up to 2.3 Å, so the values are of a face that has rearranged, and may no longer end as it was cut.", "The crystal has no moments, but the slab lies lower with spin, which was started as parallel moments on the O atoms that had paired up. No other start was tried. It ends with some spins opposed to the others, and a net moment of 2.5 μB. Within atomic spheres, the moments' sizes are 0.30 to 0.32 μB on 2 paired O, 0.15 to 0.64 μB on 14 other O and 0.15 to 0.49 μB on 5 Ir. Even atoms more than 3.5 Å below the faces have up to 0.49 μB, so the values may depend on the slab's thickness, or the crystal itself may gain by spin.", "Another cut of this face gives 0.97 J/m², as the mean of its two sides. That slab was run only without spin, so its energy may be too high.", "Another cut of this face, which the learned potential puts about as low or lower, wasn't calculated to the end or failed a check.", "The remaining notes are on the crystal's structure and ground state.", "Spin–orbit coupling takes the ground state's density of states at the Fermi level from 0.43 to 0.32 per eV per atom."]}, "run_times": {"this_property": ["The learned potential PET-OMat, first guess at the structure, which DFT may not use (14 atoms): 8 s on 4 vCPUs (AMD EPYC).", "The learned potential PET-OMat, screening and relaxations of candidate slabs, 3 runs (at most 112 atoms): from 2.1 min (1 face) to 14 min (15 faces) on 16 vCPUs, summing to 20 min.", "r²SCAN relaxation in a fixed cell, 6 runs (cell with vacuum): from 32 s (28 atoms, 49 k-points, 6 steps) to 2.6 min (84 atoms, 20 k-points, 10 steps) on 16 vCPUs, summing to 11 min.", "r²SCAN single point, 2 runs: 2.8 min (14 atoms, 1,152 k-points) and 3.2 min (42 atoms, 72 k-points, cell with vacuum) on 4 vCPUs (Intel Xeon 6975P-C).", "r²SCAN single point, 7 runs: from 18 s (14 atoms, 10×10×10 k-mesh) to 1.9 min (42 atoms, 80 k-points, cell with vacuum) on 16 vCPUs, summing to 7.8 min.", "r²SCAN single point (14 atoms, 1,040 k-points): 4 s on one H100 GPU.", "r²SCAN single point, 2 runs (84 atoms, 20 k-points, cell with vacuum): 99 s and 18 min (spin-polarised) on 16 vCPUs (Intel Xeon).", "r²SCAN single point (84 atoms, 40 k-points, spin-polarised, cell with vacuum): 6.5 min on 32 vCPUs (Intel Xeon).", "r²SCAN relaxation in a fixed cell (84 atoms, 20 k-points, spin-polarised, cell with vacuum, 14 steps): 15 min on 16 vCPUs (Intel Xeon).", "Together these used 24 vCPU-hours and 4 s of an H100.", "These runs were for 6 cuts of its faces together."]}}